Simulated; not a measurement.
{"formula": "SrCuO2I", "space_group": "Cmcm", "property": "refractive index and optical absorption", "method": {"name": "r²SCAN by independent particles, moved to HSE06's gap, without excitons, local fields, phonons or spin–orbit coupling", "program": "dft"}, "notes": ["Coordinates of k are in the reciprocal axes of the conventional cell.", "The remaining notes are on the crystal's structure and ground state.", "The ground state's two gaps alone don't show whether spin–orbit coupling has inverted the bands."], "caution": "Some of these results are doubtful; see the notes after them.", "structure": {"cell": {"a": 5.699, "b": 13.849, "c": 5.382}, "sites": [["Sr", "4c", 0, 0.1082, 0.25], ["Cu", "4c", 0, 0.4935, 0.25], ["O", "8e", 0.2831, 0, 0], ["I", "4c", 0, 0.747, 0.25]], "relaxed_in": "r²SCAN", "starting_structure": "a guess, made by putting other elements into another crystal's structure, and relaxing or resizing it with learned potentials"}, "values": {"refractive_index_at_589_nm": null, "onset_of_direct_absorption_at_1_per_μm_eV": null}, "ground_state": {"method": "r²SCAN", "program": "dft", "energy_above_hull_meV_per_atom": 1, "magnetic_order": "none"}, "notes_on_the_results": {"notes": ["The unshifted direct gap is under 0.15 eV. The dipoles grow as one over that gap, and a shift doesn't shrink them, so the absorption near the edge can be far too high. So none of the figures in these notes is given as a value.", "Optical spectrum by independent particles, in the DFT code with r²SCAN, without excitons, local fields, phonons or spin–orbit coupling. Every transition is moved up by 0.84 eV, which makes the least direct gap 0.97 eV, as in HSE06. That is also its band gap, to within 0.02 eV.", "The transition across r²SCAN's least direct gap, at a point near k = (0.45, 0.05, 0.45), is forbidden or nearly so: its Kane energy 2|p|²/m is under 0.01 eV. No transition at that point up to 3.0 eV higher has a mean Kane energy of 1 eV.", "Averaged over polarisations, absorption reaches 1 per μm (10⁴ cm⁻¹) at 0.97 eV, which is at the band gap of 0.96 eV, and 10 per μm at 3.36 eV. At 589 nm (2.10 eV) it is 1.8 per μm.", "Some polarisation reaches 1 per μm at 0.97 eV, and at 1.28 eV all of them do, a spread of 0.31 eV. By axis, it is first reached at 0.97 eV along a, 1.28 eV along b and 0.97 eV along c.", "Up to 8 eV, the mean ε₂, smoothed by 0.1 eV, has 5 peaks, of which the lowest in energy and the most prominent are 1.5 at 1.1 eV, 5.1 at 3.9 eV, 1.9 at 6.3 eV and 7.5 at 7.5 eV.", "With the ions held, the mean permittivity is 4.89 in the static limit, for a long-wave index of 2.21 and a birefringence of 0.463. At 589 nm the mean refractive index is 2.24 (2.24 along a, 1.97 along b and 2.47 along c), with a birefringence of 0.500. That photon's energy lies above the direct gap, so the index there is the real part of a complex one, and can change fast with the wavelength. The mean index rises by 0.0089 from 656 to 486 nm, for an Abbe number of 140.3, which doesn't count, since the crystal absorbs at or near those wavelengths.", "Sunlight (AM1.5G) offers 50.3 mA/cm² above the band gap of 0.96 eV, of which a film 500 nm thick on a mirror, with no reflection at its front, absorbs 46.9. With only the radiative loss of a perfect absorber with that gap, the film's efficiency would be 29.1%.", "The shift exceeds the gap that it corrects, so the strength of the absorption near the edge is uncertain. If p, d or f levels of I form a band edge, spin–orbit coupling mixes them, which can brighten a weak or forbidden transition, though not one that parity forbids, and can shrink the spread between polarisations.", "The remaining notes are on the crystal's structure and ground state.", "In r²SCAN, a gap as narrow as this crystal's is often half the real one, or less."], "on_the_method": {"known_error": "Our tests don't cover a spectrum that fails its checks."}}, "run_times": {"this_property": ["HSE06 single point with band energies, 3 runs (10 atoms, 90 k-points): from 39 s (bands at 6 k-points) to 54 s (bands at 15 k-points) on 16 vCPUs (Intel Xeon), summing to 2.4 min.", "HSE06 single point (10 atoms, 90 k-points): 12 s on 16 vCPUs (AMD EPYC).", "r²SCAN single point with independent-particle optics (10 atoms, 160 k-points, 80-point k-mesh for the optics, 109 bands, k·p interpolation between the k-points): 90 s on 4 vCPUs (Intel Xeon).", "r²SCAN single point with independent-particle optics (10 atoms, 160 k-points, 1 k-point for the optics, 23 empty bands): 46 s on 4 vCPUs (Intel Xeon).", "Together these used 51 vCPU-minutes."]}}